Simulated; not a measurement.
{"formula": "PrGdZn2As2O2", "space_group": "P4mm", "property": "magnetic ground state among collinear orders", "method": {"name": "r²SCAN", "program": "our DFT code", "known_error": "On compounds whose moments are Gd's in our tests, it told rightly whether a magnet has a net moment or is an antiferromagnet in 74 of 88, and gave a net moment to 14 of the 68 antiferromagnets. Its competing phases and elements may have used any of our builds. Put on one zero, their energies agreed within 0.13 meV per atom in nine of ten, but about one magnetic run in fifty ended in another state."}, "notes": ["The moments are spins alone, and a site's is that within a sphere whose radius is about 0.4 of its atom's shortest bond.", "Pr is calculated as trivalent, with its 4f electrons held in the core, so their moment and levels are left out. Its PAW file is pslibrary's, regenerated with an added f projector that was set by agreement with VASP.", "Pr's filled 4f level can really lie above the anions' bands, and narrow the gap greatly.", "The gap in r²SCAN is typically 20 to 30% too narrow, by our tests."], "caution": "Some of these results are doubtful; see the notes after them.", "values": {"magnetic_order_without_the_4f_moments_of_Pr": "antiferromagnetic", "kind_of_order_is_decided_in_this_method": true, "net_moment_without_the_4f_moments_of_Pr_μB_per_formula_unit": 0.0, "site_moments_without_the_4f_moments_of_Pr_μB": {"Gd": [6.85, -6.85]}, "list_of_orders": [{"order": "the ground state's order (spins opposed in all of the Gd–Gd pairs at 4.02 Å and none at 9.01 Å)", "energy_meV_per_magnetic_atom": -2.0}, {"order": "spins opposed in all of the Gd–Gd pairs at 4.02 Å and all at 9.01 Å", "energy_meV_per_magnetic_atom": -1.9}, {"order": "spins opposed in half of the Gd–Gd pairs at 4.02 Å and all at 9.01 Å", "energy_meV_per_magnetic_atom": -0.9}, {"order": "spins opposed in half of the Gd–Gd pairs at 4.02 Å and none at 9.01 Å", "energy_meV_per_magnetic_atom": -0.9}, {"order": "parallel spins", "energy_meV_per_magnetic_atom": 0}]}, "structure": {"cell": {"a": 4.016, "c": 9.011}, "sites": [["Pr", "1a", 0, 0, 0], ["Gd", "1b", 0.5, 0.5, 0.2585], ["Zn", "2c", 0.5, 0, 0.6308], ["As", "1a", 0, 0, 0.458], ["As", "1b", 0.5, 0.5, 0.8064], ["O", "2c", 0.5, 0, 0.1389]], "relaxed_in": "r²SCAN", "starting_structure": "a calculated one from the Open Quantum Materials Database"}, "ground_state": {"method": "r²SCAN", "program": "our DFT code", "energy_above_hull_meV_per_atom": 2}, "notes_on_the_results": {"notes": ["By their coarse meshes of k-points, the list's energies can be several meV off.", "Spins are opposed in all of the Gd–Gd pairs at 4.02 Å and in none at 5.68 Å. The spins form alternating (110) layers, 2.8 Å apart.", "This is the lowest state found from six collinear starts. The list's distances and energies, per Gd, are from rougher runs with fewer k-points, on the structure relaxed from parallel spins. With the full k-points, and relaxed only where that promised a gain, this state lies 1.9 meV per Gd below parallel spins. Relaxing this order promised next to no gain, so its structure is the one to which the parallel start relaxed. The list leaves out further states, from 0.0 up."]}}